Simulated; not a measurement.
{"formula": "Sc4SbP2", "space_group": "Cmcm", "property": "relaxed structure and formation energy", "method": {"name": "r²SCAN", "program": "dft", "known_error": "On compounds other than oxides and halides in our tests, it missed measured formation enthalpies by 0.06 eV per atom and volumes by 1.6% on average. Its competing phases and elements may have used any of our builds. Put on one zero, their energies agreed within 0.13 meV per atom in nine of ten, but about one magnetic run in fifty ended in another state."}, "notes": ["A learned potential took the relaxation's first steps, and DFT finished it. No distortion of lower symmetry was looked for, except any that an order of spins or orbitals brings, so the crystal may be unstable against one.", "The values with spin–orbit coupling rest on a further run, with no atom moved. All the others leave it out.", "The hull is built from a list of measured and predicted phases of these elements, in the same method. Most of those were relaxed by a learned potential and then loosely by DFT, which in a few left the potential's cell as it was.", "In our tests the cohesive energies of 22 transition metals missed by 0.4 eV per atom on average, and a compound carries its elements' errors in proportion.", "The states at the Fermi level are averaged over about 0.1 eV.", "A label such as Sc1 counts that element's sites, in the structure's order.", "The formation energy is relative to hcp Sc (ferromagnetic in r²SCAN, unlike the real metal; the moments lower that metal by about 40 meV per Sc atom), rhombohedral Sb and black P (measured enthalpies usually start from red P or else from white P, which lies higher).", "Our list of phases has no other structure of this formula, so none was compared."], "values": {"formation_energy_eV_per_atom": -1.346, "energy_above_hull_meV_per_atom": 24, "cohesive_energy_eV_per_atom": 4.98, "band_gap_eV": 0.0, "states_at_fermi_level_per_eV_per_atom": 0.61, "unenhanced_sommerfeld_coefficient_mJ_per_K2_per_mol_of_atoms": 1.44, "density_g_per_cm3": 4.03, "volume_Å3_per_atom": 21.41, "magnetic_order": "none", "formation_energy_with_spin_orbit_eV_per_atom": -1.346, "band_gap_with_spin_orbit_eV": 0.0, "states_at_fermi_level_with_spin_orbit_per_eV_per_atom": 0.61, "dimensions_of_bonding": 3, "is_polar": false, "nearest_neighbours_Å": {"Sc–P": 2.55, "Sc–Sb": 2.9}, "neighbours": {"Sc1": "4 P at 2.64 Å, 2 Sb at 3.42 Å and 2 Sc at 3.56 Å [ScP₄ square, angles 86 to 94°]", "Sc2": "2 P at 2.55 Å (142° apart), 2 Sb at 2.90 Å and 4 Sc at 3.52 Å", "Sc3": "3 P (1 at 2.55 and 2 at 2.61 Å), 2 Sb at 3.01 Å and 6 Sc at 3.35 to 3.56 Å", "Sb": "8 Sc (2 at 2.90, 4 at 3.01 and 2 at 3.42 Å)", "P": "6 Sc (2 at 2.55, 2 at 2.61 and 2 at 2.64 Å) [PSc₆ octahedron, angles 85 to 95°]"}, "shortest_distances_of_other_pairs_Å": {"Sb–Sb": 3.86}, "lowest_mixture_of_other_formulas": [{"formula": "Sc5Sb2P", "space_group": "Pnma", "share_of_atoms": 0.571, "formation_energy_eV_per_atom": -1.129, "structure_is_by_analogy": true}, {"formula": "ScP", "space_group": "Fm-3m", "share_of_atoms": 0.429, "formation_energy_eV_per_atom": -1.693, "structure_is_from": "the Materials Project"}], "energy_above_that_mixture_meV_per_atom": 24}, "structure": {"cell": {"a": 3.858, "b": 12.339, "c": 12.593}, "sites": [["Sc", "4a", 0, 0, 0], ["Sc", "4c", 0, 0.4336, 0.25], ["Sc", "8f", 0, 0.2626, 0.6168], ["Sb", "4c", 0, 0.1088, 0.25], ["P", "8f", 0, 0.3669, 0.0581]], "relaxed_in": "r²SCAN", "before_relaxation": {"source": "a calculated one from the Alexandria database", "space_group": "Cmcm", "cell": {"a": 3.864, "b": 12.318, "c": 12.6}, "sites": [["Sc", "4a", 0, 0, 0], ["Sc", "4c", 0, 0.4342, 0.25], ["Sc", "8f", 0, 0.2624, 0.6162], ["Sb", "4c", 0, 0.1095, 0.25], ["P", "8f", 0, 0.367, 0.0583]]}}, "notes_on_the_results": {"notes": ["Through its 4 P, Sc1 shares edges with 4 Sc, and corners with 12 Sc (Sc–P–Sc 94 to 179°). Through its 2 P, Sc2 shares corners with 10 Sc (Sc–P–Sc 86 to 169°). Through its 3 P, Sc3 shares edges with 3 Sc, and corners with 9 Sc (Sc–P–Sc 86 to 179°). That count leaves out Sb.", "Weak moments appear on a coarse mesh of k-points, but the finest leaves only a net 0.39 μB in its cell of 14 atoms, which counts as a trace."]}, "run_times": {"relaxation_and_ground_state": ["The learned potential PET-MAD, first guess at the structure, which DFT may not use (14 atoms): 10 s on 4 vCPUs (AMD EPYC).", "r²SCAN single point, 7 runs (14 atoms): from 12 s (108 k-points, light settings) to 86 s (108 k-points, spin-polarised, light settings) on 4 vCPUs (AMD EPYC), summing to 4.2 min.", "r²SCAN single point, 6 runs (spin-polarised): from 15 s (14 atoms, 162 k-points, light settings) to 1.7 min (28 atoms, 81 k-points, light settings) on 16 vCPUs (AMD EPYC), summing to 3.9 min.", "r²SCAN relaxation (14 atoms, 180 k-points, spin-polarised, 5 steps): 35 s on 16 vCPUs (AMD EPYC).", "r²SCAN single point with band energies (14 atoms, 180 k-points, bands at 147 k-points): 17 s on 16 vCPUs (AMD EPYC).", "r²SCAN single point with density of states (14 atoms, 96 k-points, 768-point k-mesh for the density of states): 14 s on 16 vCPUs (AMD EPYC).", "r²SCAN+SOC single point with density of states (14 atoms, 96 k-points, 768-point k-mesh for the density of states): 39 s on 16 vCPUs (AMD EPYC).", "Together these used 1.8 vCPU-hours."]}}